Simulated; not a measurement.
{"formula": "Pd7InAs2", "space_group": "I4/mmm", "property": "orbital make-up of the electronic states", "method": {"name": "r²SCAN, with Löwdin's projections of the states", "program": "our DFT code", "known_error": "In our tests on 61 crystals, our DFT code and VASP agreed within 0.05 eV on a centre and 1 point on a share nine times in ten, but another choice of orbitals often changes a share by 10 to 60% of itself, and typically moves a centre by 0.1 eV, or by 0.3 for an early metal's d and 0.7 for a metal's p."}, "notes": ["Our DFT code projects the states on free atoms' orbitals, made orthogonal by Löwdin's method, and our own script averages over energy, so counts and shares are approximate.", "A shell's centre is the mean energy of the middle 80% of its filled states, over all its element's atoms, and its marks are the means around their 10% and 90% points. Its count includes its share of the bonds, so a formally empty shell has one too.", "Energies are from the Fermi level, and states are counted down to −12 eV, or −17 for In 5s, In 5p, As 4s and As 4p. A shell may have gaps between its marks, so its centre is a mean and needn't be a level. Weight in a distant band can pull a mark far out, and the centre too.", "Densities of states are of both spins, and are converged to about 5%, except beside narrow peaks and in dips. Those at the Fermi level are averaged over about 0.1 eV, so beside a steep edge they take in its tail.", "The rest of the states lies in shells that aren't named, such as most elements' outer s, or in no orbital, as between the atoms. Most metals' empty p shells aren't projected on, so their neighbours' counts and shares take in part of that weight.", "These states are calculated without spin–orbit coupling, which would split In 5p."], "structure": {"cell": {"a": 4.028, "c": 20.218}, "sites": [["Pd", "2a", 0, 0, 0], ["Pd", "4d", 0, 0.5, 0.25], ["Pd", "8g", 0, 0.5, 0.1002], ["In", "2b", 0, 0, 0.5], ["As", "4e", 0, 0, 0.1716]], "relaxed_in": "r²SCAN", "starting_structure": "a calculated one from the Alexandria database"}, "values": {"filled_shells": {"Pd 4d": {"electrons_per_atom": 9.2, "centre_eV": -3.19, "lower_mark_eV": -5.2, "upper_mark_eV": -1.6}, "In 5s": {"electrons_per_atom": 1.2, "centre_eV": -6.16, "lower_mark_eV": -7.9, "upper_mark_eV": -1.1}, "In 5p": {"electrons_per_atom": 2.0, "centre_eV": -3.73, "lower_mark_eV": -5.9, "upper_mark_eV": -1.0}, "As 4s": {"electrons_per_atom": 1.6, "centre_eV": -12.32, "lower_mark_eV": -13.1, "upper_mark_eV": -5.1}, "As 4p": {"electrons_per_atom": 3.5, "centre_eV": -4.96, "lower_mark_eV": -6.6, "upper_mark_eV": -0.9}}, "states_at_the_fermi_level_per_eV_per_atom": 0.38, "mean_states_per_eV_per_atom_in_ranges_from_the_fermi_level": {"−1.5 to 0 eV": 0.53, "−0.3 to 0 eV": 0.34, "0 to 0.3 eV": 0.41, "0 to 1.5 eV": 0.4}, "shares_at_the_fermi_level_percent": {"Pd 4d": 54, "As 4p": 27, "In 5p": 4, "As 4s": 3, "In 5s": 3, "the rest": 10}, "states_at_the_fermi_level_per_eV_per_atom_of_its_element": {"Pd 4d": 0.29, "In 5s": 0.097, "In 5p": 0.16, "As 4s": 0.052, "As 4p": 0.52}}, "ground_state": {"method": "r²SCAN", "program": "our DFT code", "energy_above_hull_meV_per_atom": 25, "magnetic_order": "none"}, "notes_on_the_results": {"notes": ["Within 1.5 eV of the Fermi level the density of states, per eV and atom and averaged over about 0.1 eV, is highest (0.98) at −1.30 eV. Within 1.5 eV of the Fermi level it is lowest (0.33) at −0.70 eV."]}, "run_times": {"this_property": ["Our DFT code, r²SCAN single point with density of states (10 atoms, 9×9×9 k-mesh, 17×17×17 k-mesh for the density of states): 33 s on 16 vCPUs (AMD EPYC)."]}}